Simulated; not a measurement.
{"material": "amorphous Ge₄₇Te₅₃", "nominal_atomic_percent": {"Ge": 47.0, "Te": 53.0}, "how_its_cells_were_made": "A learned potential (a NEP) cooled 6 melts of about 100 atoms (starting temperature 1200 K) at 0.7 to 2.1 K/ps, under 0.3 GPa, and another, PET-MAD, annealed them. VASP, in r²SCAN+rVV10 without spin, then relaxed each glass's atoms and volume at 0 K. The melts were cooled under a load, which was chosen to bring six trial glasses near their measured densities. So fast a quench leaves more disorder than a real glass has, and the composition may really crystallise or unmix.", "cell": "Number 6 of 6. One cell's values scatter about the glass's.", "atoms_in_the_cell": {"Ge": 47, "Te": 53}, "structure": {"method": "A learned potential's quench, last relaxed in r²SCAN+rVV10 by our DFT code.", "cubic_cell_side_angstrom": 14.476, "positions_angstrom": {"Ge": [[0.71, 9.76, 8.27], [10.87, 8.18, 1.16], [7.77, 14.2, 6.55], [0.87, 5.82, 1.2], [12.59, 2.84, 10.0], [1.74, 6.73, 5.5], [10.71, 1.25, 0.8], [3.52, 12.67, 13.5], [0.09, 10.86, 11.9], [11.1, 11.43, 10.99], [13.09, 10.02, 3.18], [9.87, 7.88, 10.53], [5.81, 13.22, 7.86], [9.0, 8.03, 8.13], [11.65, 3.92, 1.37], [1.57, 2.34, 8.7], [12.91, 1.26, 4.01], [9.52, 9.97, 4.36], [13.85, 2.54, 0.09], [4.49, 9.41, 14.02], [10.17, 4.26, 5.32], [12.71, 0.29, 11.15], [2.63, 11.85, 2.69], [10.45, 4.23, 9.82], [4.8, 5.78, 0.14], [8.58, 0.79, 12.07], [1.41, 2.65, 11.22], [4.58, 3.2, 14.43], [5.78, 6.59, 7.01], [3.64, 6.05, 11.06], [9.54, 12.15, 7.44], [11.23, 14.47, 5.64], [7.53, 0.6, 1.2], [4.2, 4.62, 7.0], [2.84, 1.11, 6.56], [3.63, 12.36, 11.1], [5.51, 10.0, 5.18], [12.82, 10.12, 9.62], [5.49, 13.72, 1.58], [7.09, 4.64, 11.46], [14.23, 6.31, 9.34], [4.62, 13.18, 3.9], [7.41, 7.57, 2.09], [13.99, 12.71, 5.14], [7.09, 3.94, 2.67], [7.17, 11.66, 10.91], [6.54, 1.77, 5.7]], "Te": [[1.57, 7.59, 3.02], [13.82, 3.29, 7.69], [4.57, 1.44, 3.96], [13.07, 13.45, 7.43], [6.6, 7.61, 13.76], [7.31, 2.69, 13.98], [9.25, 13.53, 14.45], [9.89, 13.44, 9.85], [8.94, 1.46, 3.22], [11.76, 12.19, 3.74], [11.07, 9.77, 7.53], [7.18, 12.55, 4.52], [0.51, 0.75, 12.79], [1.6, 3.32, 1.39], [5.41, 14.12, 10.35], [1.62, 11.09, 14.28], [1.26, 12.54, 10.09], [6.07, 6.61, 9.79], [6.0, 11.9, 14.09], [2.45, 6.91, 13.83], [5.04, 2.29, 7.89], [13.06, 9.8, 0.63], [14.06, 4.45, 11.82], [4.45, 9.88, 2.66], [2.35, 4.99, 8.88], [13.11, 0.26, 1.5], [8.22, 2.81, 9.78], [7.49, 8.13, 4.89], [8.8, 10.03, 1.72], [0.94, 0.29, 4.24], [2.46, 4.2, 5.08], [11.03, 1.94, 12.59], [3.44, 0.4, 0.35], [10.6, 5.84, 7.66], [9.22, 5.51, 1.91], [10.31, 2.1, 7.01], [3.37, 12.9, 6.94], [12.91, 3.88, 3.76], [0.89, 10.5, 4.59], [1.5, 8.3, 10.36], [7.32, 4.26, 5.39], [5.1, 6.11, 2.75], [4.8, 10.02, 11.07], [9.2, 9.87, 12.14], [12.45, 7.91, 11.03], [7.14, 10.87, 8.25], [12.46, 12.55, 12.92], [14.03, 7.54, 6.75], [11.49, 7.98, 3.82], [12.84, 6.11, 0.38], [9.62, 5.69, 11.99], [3.62, 8.26, 6.64], [3.98, 3.26, 11.77]]}}, "density": {"method": "The volume that VASP's r²SCAN+rVV10 gave after the learned potential's quench.", "known_error": "It was about 4% under the measured density in 32 chalcogenide glasses and films.", "g_per_cm3": 5.57}, "thermal_conductivity": {"method": "Calculated by the harmonic theory of Allen and Feldman, in r²SCAN+rVV10 without spin, by our plane-wave PAW DFT code. That relaxed the cell's atoms again at its volume, to 0.003 eV/Å, and found its force constants by perturbation theory, at 300 eV and Γ. They were interpolated to 4×4×4 wavevectors. The long-ranged forces of the Born charges are left out in this cell, where the filled and empty levels at that k-point, which may be a defect's, lie within 0.5 eV, and the levels there are smeared by 0.05 eV. A mode's diffusivity sums its couplings to the others by the heat flux, and we gave that sum's delta function a Gaussian's standard deviation of 0.31 meV, which is four spacings of the lower half of the modes. The modes have Bose–Einstein statistics, and the structure is frozen at every temperature. Anharmonicity, the long free paths of sound waves, any electrons' heat and a film's interfaces are left out.", "known_error": "It usually reads low, and it failed its check on changes. For about 35 chalcogenide glasses and films at room temperature, it gave a median of about 0.75 of the measured value, and 0.6 to 1.15 for eight in ten. Most bulk selenides read about 0.7, as did Ge₂Sb₂Te₅, the best-measured film, while one laboratory's films and two Te-rich glasses mostly read high. It followed the changes among bulk Ge–Ga–Se glasses, but among like tellurides it did worse than assuming none. Other temperatures are unchecked, and many such glasses soften or crystallise below 600 K.", "at_300_k_w_per_m_k": 0.168, "along_x_y_and_z_at_300_k_w_per_m_k": [0.18, 0.174, 0.149], "by_temperature_w_per_m_k": {"100 K": 0.156, "150 K": 0.163, "200 K": 0.166, "250 K": 0.167, "300 K": 0.168, "400 K": 0.168, "500 K": 0.169, "600 K": 0.169}}, "notes_on_the_results": {"remarks": ["3 of the 6 melts showed Bragg peaks at first, and ended amorphous only when cooled again, faster."]}, "run_times": ["r²SCAN+rVV10 relaxation, perturbation theory and Allen–Feldman sums in our DFT code (100 atoms): 1,171 s on 16 vCPUs (AMD EPYC)."]}